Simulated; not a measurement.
{"formula": "BiAlO3", "space_group": "R3c", "property": "point defect", "of": {"defect": "F on O's site"}, "method": {"name": "HSE06 supercell at one k-point, with the atoms held where r²SCAN left them after a search in PBEsol, and corrected for its size", "program": "VASP 6.6.1, with our DFT code for the band gap and the permittivities, and pydefect 0.10.1 for the correction", "known_error": "Twenty donors' levels were 0.13 eV from measured ones on average, but the eight deeper than 0.1 eV were 0.3 off and the worst 1.2."}, "notes": ["Charges from +1 to −1 were calculated, in a supercell of 80 atoms whose images lie 10.7 Å apart. There, at one mean-value k-point, away from Γ, VASP relaxed nine defect structures with PBEsol, and then, with r²SCAN, the best at each charge that the defect held. A relaxation stops, often at its first step in the second functional, once it is predicted to gain under 4 meV more in the first or 8 meV in the second, and that gain is counted. One that runs out of steps may have up to 50 meV left. The size correction (after Kumagai and Oba) uses a static permittivity of 30 to 56 by axis.", "Only the nearest neighbours are listed, so longer bonds may be left out.", "A shallow level's depth isn't the hybrid's own, since the model takes its mass and permittivity from the study in r²SCAN. In such a compound of Bi, HSE06's gap may be too wide as well as too narrow, and the levels' depths err with it.", "The remaining notes are on the crystal's structure and ground state.", "The measured crystal that matches it was made under high pressure, and may be only metastable at normal pressure.", "A real form can lie above another if it is made at high pressure or temperature. DFT can also misrank two forms, as r²SCAN puts rutile above anatase, and hcp Co above bcc.", "With spin–orbit coupling a gap in r²SCAN is usually too narrow, so it needn't be nearer the real one than the gap without."], "caution": "The crystal's structure or ground state is in some doubt; see the notes after the results.", "values": {"host_band_gap_eV": 4.14, "stable_charges": [1, 0], "further_charges_may_be_stable": true, "transition_levels": [{"charges": "+1/0", "above_valence_band_eV": 4.14, "below_conduction_band_eV": 0.0, "kind": "shallow donor"}]}, "structure": {"cell": {"a": 5.373, "c": 13.358}, "sites": [["Bi", "6a", 0, 0, 0], ["Al", "6a", 0, 0, 0.2241], ["O", "18b", 0.1352, 0.3445, 0.295]], "relaxed_in": "r²SCAN", "starting_structure": "a measured one from the Crystallography Open Database"}, "ground_state": {"method": "r²SCAN", "program": "our DFT code", "energy_above_hull_meV_per_atom": 53, "magnetic_order": "none"}, "notes_on_the_results": {"notes": ["VASP then ran HSE06 on two of the defect's structures and on the perfect cell, with the atoms held. Those are the states that were stable in r²SCAN or might become so, and the hybrid hasn't tested any other charge. The valence-band top is the perfect cell's highest level, moved by r²SCAN's step from its k-point to the true top, and the gap of 4.1 eV is HSE06's by our DFT code. These values leave out spin–orbit coupling, which narrows the ground state's gap by 0.43 eV.", "As the Fermi level rises through the gap, the defect's charge goes from +1 to 0. (+1/0) is shallow: no deeper state of its electron was found, and a hydrogen-like model with a calculated band mass of 0.38 free-electron masses binds it by under 0.01 eV. No negative state was found to be stable in the gap (but no starting structure put a second electron into the first one's distortion).", "Counting from the valence-band top, the study from r²SCAN's energies, in the same gap, has (+1/0) at 4.01 eV. That study's energy at a charge of 0 isn't plain r²SCAN's, whose self-interaction tends to spread a carrier. The trapped electron's energy is taken from its orbital, as calculated in the same structure without that carrier.", "At a charge of +1, it has 2 Al at 1.90 to 2.15 Å and 1 Bi at 2.65 Å, where O had 2 Al at 1.87 to 1.98 Å and 2 Bi at 2.29 to 2.54 Å (of which 1 Bi is now 2.61 Å away).", "The remaining notes are on the crystal's structure and ground state.", "Another structure of this formula, one built by analogy with a form of BiGaO₃, in space group Pcca, lies 7 meV per atom below the crystal.", "Without spin–orbit coupling, a wide gap in r²SCAN of an oxide of Bi is typically within about 10% of the measured edge of absorption."]}, "run_times": {"this_property": ["Our DFT code, r²SCAN single point (10 atoms, 108 k-points): 6 s on 4 vCPUs (AMD EPYC).", "Our DFT code, HSE06 single point with band energies (10 atoms, 4×4×4 k-mesh, bands at 1 k-point): 13 s on 16 vCPUs (AMD EPYC).", "Our DFT code, r²SCAN single point with band energies (10 atoms, 196 k-points, bands at 4 k-points): 8 s on 4 vCPUs (AMD EPYC).", "Our DFT code, r²SCAN DFPT Γ-point phonons, permittivity and Born charges with their ground state (10 atoms, 108 k-points, further k-points of its own for the field's response): 13 s on 16 vCPUs (AMD EPYC).", "pydefect, finite-size charge corrections, 16 runs: 2 to 3 s each on 4 vCPUs, summing to 40 s.", "Its runs, timed or not, include those on the perfect crystal, and the semilocal search for the defect's structures."]}}